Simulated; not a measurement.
{"formula": "ScHf2Ti3", "space_group": "P-62m", "property": "magnetic ground state among collinear orders", "method": {"name": "r²SCAN", "program": "dft", "known_error": "On metals with no moment on V to Ni or in an f shell in our tests, it told rightly whether a magnet has a net moment or is an antiferromagnet in 4 of 7, gave moments to 7 of 18 that have no magnetic order, and made weak magnets' moments several times too large. Its competing phases and elements may have used any of our builds. Put on one zero, their energies agreed within 0.13 meV per atom in nine of ten, but about one magnetic run in fifty ended in another state."}, "notes": ["The moments are spins alone, and a site's is that within a sphere whose radius is about 0.4 of its atom's shortest bond.", "The values with spin–orbit coupling rest on a further run, with no atom moved and the spins started along c. All the others leave it out.", "The polarisation is averaged over about 0.1 eV."], "caution": "Some of these results are doubtful; see the notes after them.", "structure": {"cell": {"a": 5.372, "c": 4.817}, "sites": [["Sc", "1a", 0, 0, 0], ["Hf", "2c", "1/3", "2/3", 0], ["Ti", "3g", 0.3402, 0, 0.5]], "relaxed_in": "r²SCAN", "starting_structure": "a calculated one from the Open Quantum Materials Database"}, "values": {"magnetic_order": "ferrimagnetic", "kind_of_order_is_decided_in_this_method": false, "net_moment_μB_per_formula_unit": 0.02, "magnetisation_T": 0.001, "site_moments_μB": {"Ti": [0.28, -0.53]}, "spin_polarisation_at_fermi_level_percent": 0, "with_spin_orbit": {"sizes_of_spin_moments_μB": {"Ti": {"from": 0.28, "to": 0.52}}}, "without_it_on_the_same_k_points": {"sizes_of_spin_moments_μB": {"Ti": {"from": 0.29, "to": 0.55}}}, "list_of_orders": [{"order": "the ground state's order (spins opposed in 2/3 of the Ti–Ti pairs at 3.07 Å)", "energy_meV_per_magnetic_atom": -1.7}, {"order": "no moments", "energy_meV_per_magnetic_atom": 0}]}, "ground_state": {"method": "r²SCAN", "program": "dft", "energy_above_hull_meV_per_atom": 84}, "notes_on_the_results": {"notes": ["By their coarse meshes of k-points, the list's energies can be several meV off.", "The magnetic order is undecided, since the lowest states are too close to rank with confidence. The values are for one of them. Spins are opposed in 2/3 of the Ti–Ti pairs at 3.07 Å and in 2/3 at 3.17 Å. DFT often gives a metal weak moments that the real one lacks, so this one's may not be real.", "This is the lowest state found from 12 collinear starts. The list's distances and energies, per Ti, are from rougher runs with fewer k-points, on the structure relaxed from parallel spins. With the full k-points, and relaxed only where that promised a gain, this state lies 1.2 meV per Ti below the state without moments. Relaxing this order promised next to no gain, so its structure is the one to which the parallel start relaxed."]}}